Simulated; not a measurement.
{"formula": "BiAlO3", "space_group": "R3c", "property": "Pockels effect", "method": {"name": "r²SCAN perturbation theory for χ⁽²⁾, the Raman tensors, the Born charges and the vibrations at Γ, in a clamped cell at 0 K and at low optical frequency", "program": "The DFT code, with our own scripts for combining those by Veithen, Gonze and Ghosez's formula", "known_error": "In our tests on ten bulk crystals with gaps over 1.5 eV in r²SCAN, a main entry was typically 16% from the measured one and 0.6 to 1.3 times it, but three or four times off against films of AlN and GaN, and other entries were rougher."}, "notes": ["r is in Voigt's notation, with x along a and z along c. Symmetry gives the entries that aren't listed, and all change sign in the inverted crystal.", "Each largest value is over all polarisations of the light and directions of the field. The field's sense, which isn't given, is the one that makes r positive, and its parts' signs follow that.", "A field E changes the refractive index n by −n³rE/2.", "Where a cation has a lone pair, as Pb, Bi and Sn can, r²SCAN can greatly overstate the polar distortion, as it did in PbTiO₃ and Sn₂P₂S₆.", "The tests that give the known error had no compound of Bi.", "The values leave out spin–orbit coupling.", "The remaining notes are on the crystal's structure and ground state.", "The measured crystal that matches it was made under high pressure, and may be only metastable at normal pressure.", "A real form can lie above another if it is made at high pressure or temperature. DFT can also misrank two forms, as r²SCAN puts rutile above anatase, and hcp Co above bcc.", "With spin–orbit coupling a gap in r²SCAN is usually too narrow, so it needn't be nearer the real one than the gap without."], "caution": "The crystal's structure or ground state is in some doubt; see the notes after the results.", "structure": {"cell": {"a": 5.373, "c": 13.357}, "sites": [["Bi", "6a", 0, 0, 0], ["Al", "6a", 0, 0, 0.2241], ["O", "18b", 0.1353, 0.3445, 0.295]], "relaxed_in": "r²SCAN", "starting_structure": "a measured one from the Crystallography Open Database"}, "values": {"largest_r_pm_per_V": 21.1, "largest_n3r_pm_per_V": 265, "largest_n3r_over_the_permittivity_along_the_field_pm_per_V": 6.43, "of_the_largest_r": {"light_polarised": "at θ = 49° from z and φ = −30° from x", "field": "at θ = 58° from z and φ = −30° from x", "electrons_part_pm_per_V": 1.83, "ions_part_pm_per_V": 19.3, "clamped_permittivity_along_the_field": 49.2, "vibrations_that_give_most": [{"frequency_cm-1": 127, "part_pm_per_V": 11.3, "kinetic_energy": "60% on O, 27% on Bi and 13% on Al"}, {"frequency_cm-1": 131, "part_pm_per_V": 2.72, "kinetic_energy": "88% on O"}, {"frequency_cm-1": 76, "part_pm_per_V": 2.09, "kinetic_energy": "93% on Bi"}]}, "of_the_largest_n3r_over_the_permittivity": {"light_polarised": "at θ = 49° from z and φ = −30° from x", "field": "at θ = 27° from z and φ = −30° from x", "refractive_index": 2.324, "r_pm_per_V": 18.0, "electrons_part_pm_per_V": 1.47, "ions_part_pm_per_V": 16.5, "clamped_permittivity_along_the_field": 35.1, "vibrations_that_give_most": [{"frequency_cm-1": 127, "part_pm_per_V": 5.98, "kinetic_energy": "60% on O, 27% on Bi and 13% on Al"}, {"frequency_cm-1": 131, "part_pm_per_V": 4.6, "kinetic_energy": "88% on O"}]}, "r_pm_per_V": {"r51": 15.2, "r33": 12.2, "r13": 10.3, "r22": 5.2}, "electrons_parts_pm_per_V": {"r51": 1.25, "r33": 0.3, "r13": 1.19, "r22": 0.73}, "ions_parts_pm_per_V": {"r51": 13.9, "r33": 11.8, "r13": 9.08, "r22": 4.47}, "refractive_indices_for_light_polarised": {"across c": 2.351, "along c": 2.289}}, "ground_state": {"method": "r²SCAN", "program": "dft", "energy_above_hull_meV_per_atom": 53, "magnetic_order": "none"}, "notes_on_the_results": {"notes": ["The electrons' response keeps r²SCAN's own gap, which is about 4.3 eV on its k-mesh, though a mesh can miss the band edges. The cell is clamped, as above its acoustic resonances, so the part that a piezoelectric strain adds is left out.", "The product n³r is largest for about the same light and field as r.", "The remaining notes are on the crystal's structure and ground state.", "Another structure of this formula, one built by analogy with a form of BiGaO₃, in space group Pcca, lies 7 meV per atom below the crystal.", "Without spin–orbit coupling, a wide gap in r²SCAN of an oxide of Bi is typically within about 10% of the measured edge of absorption."]}, "run_times": {"this_property": ["r²SCAN DFPT Raman tensors and χ⁽²⁾ with their ground state (10 atoms, 3×3×3 k-mesh, 8×8×8 k-mesh for the field's response in a reduced basis): 4.3 min on 16 vCPUs (AMD EPYC).", "r²SCAN DFPT Γ-point phonons, permittivity and Born charges with their ground state (10 atoms, 108 k-points, 600-point k-mesh for the field's response in a reduced basis): 90 s on 16 vCPUs (AMD EPYC).", "Together these used 93 vCPU-minutes."]}}